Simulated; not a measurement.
{"formula": "Nb2VRu5", "space_group": "Pbam", "property": "plasma frequency and Fermi velocity", "method": {"name": "r²SCAN", "program": "The DFT code and BoltzTraP2 26.3.1", "known_error": "In our tests on 28 metals, its plasma frequencies missed the measured ones by 13% in the median and were mostly too high, most of all in the magnets Fe and FeSn, at 1.7 and 2.6 times the measured."}, "notes": ["BoltzTraP2 interpolated the bands from 7276 irreducible k-points. The sums over the Fermi surface are at 300 K, without spin–orbit coupling. The plasma frequency is Drude's, unscreened. All electrons are taken to have one mean free path λ, which isn't calculated. Correlations that make electrons heavier are left out."], "values": {"plasma_frequency_eV": 3.31, "rms_fermi_velocity_1e5_m_per_s": 4.1, "resistivity_times_mean_free_path_1e-16_ohm_m2": 20.1, "lowest_plasma_frequency_eV": 2.75, "highest_plasma_frequency_eV": 3.69, "resistivity_times_mean_free_path_along_best_axis_1e-16_ohm_m2": 16.6, "resistivity_times_mean_free_path_along_worst_axis_1e-16_ohm_m2": 30.0}, "structure": {"cell": {"a": 5.342, "b": 10.343, "c": 4.228}, "sites": [["Nb", "4g", 0.1521, 0.3583, 0], ["V", "2b", 0, 0, 0.5], ["Ru", "2d", 0, 0.5, 0.5], ["Ru", "4g", 0.171, 0.1052, 0], ["Ru", "4h", 0.1206, 0.7682, 0.5]], "relaxed_in": "r²SCAN", "starting_structure": "a calculated one from the Alexandria database"}, "ground_state": {"method": "r²SCAN", "program": "dft", "energy_above_hull_meV_per_atom": 0, "magnetic_order": "none"}, "notes_on_the_results": {"notes": ["The plasma frequency is 3.69 eV along a, 3.42 along c and 2.75 along b, with a root mean square of 3.31. On their own k-mesh, these sums have 0.36 states per eV and atom at the Fermi level.", "The resistivity times λ is 16.6 × 10⁻¹⁶ Ω m² along a, 18.0 along c and 30.0 along b, with a harmonic mean of 20.1."]}, "run_times": {"this_property": ["r²SCAN single point with band energies, 24 runs (16 atoms, 210 k-points): from 17 s (bands at 165 k-points) to 45 s (bands at 727 k-points) on 16 vCPUs (AMD EPYC), summing to 15 min.", "BoltzTraP2, band interpolation and Boltzmann transport, 5 runs (16 atoms): from 3 s (10 bands, 416 irreducible k-points) to 39 s (12 bands, 2,704 irreducible k-points) on 4 vCPUs (Intel Xeon), summing to 58 s.", "BoltzTraP2, band interpolation and Boltzmann transport (16 atoms, 12 bands, 7,276 irreducible k-points): 2.7 min on 32 vCPUs (Intel Xeon).", "Together these used 5.4 vCPU-hours."]}}